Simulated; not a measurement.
{"formula": "NaMgGaF6", "space_group": "P-31c", "property": "spin–orbit splittings at the band edges", "method": {"name": "r²SCAN with spin–orbit coupling", "program": "dft", "known_error": "In our tests on 11 semiconductors with no atom heavier than tellurium, r²SCAN's split-off energies were typically 5% under the measured ones (in Carrier and Wei, arXiv:cond-mat/0403409), while its gaps are usually too narrow, and its spin splittings have had only one test against measurement (Sakano et al., arXiv:1205.3005)."}, "notes": ["The bands, and so the gap, were made self-consistent with spin–orbit coupling, with no atom moved.", "The crystal has an inversion, which with time reversal keeps every level twofold, so no band's spins are split.", "Coordinates of k are in the reciprocal axes of the conventional cell.", "The remaining notes are on the crystal's structure and ground state.", "The gap of a halide in r²SCAN is typically 25 to 35% too narrow, by our tests."], "structure": {"cell": {"a": 5.147, "c": 9.639}, "sites": [["Na", "2b", 0, 0, 0], ["Mg", "2c", "1/3", "2/3", 0.25], ["Ga", "2d", "2/3", "1/3", 0.25], ["F", "12i", 0.0133, 0.3712, 0.6422]], "relaxed_in": "r²SCAN", "starting_structure": "a calculated one from the Alexandria database"}, "values": {"r²SCAN_gap_without_the_coupling_eV": 7.35, "r²SCAN_gap_with_the_coupling_eV": 7.35, "valence_top_at": "near k = (0.63, −0.31, 0.44)", "conduction_bottom_at": "Γ", "valence_spin_splitting_meV": 0, "valence_spin_splitting_coefficient_α_eV_Å": 0, "conduction_spin_splitting_meV": 0, "conduction_spin_splitting_coefficient_α_eV_Å": 0}, "ground_state": {"method": "r²SCAN", "program": "dft", "energy_above_hull_meV_per_atom": 4, "magnetic_order": "none"}, "notes_on_the_results": {"notes": ["Without the coupling, neither edge is a threefold level that lies clear of the other bands, so no split-off energy is given."]}, "run_times": {"this_property": ["r²SCAN+SOC single point with band energies (18 atoms, 48 k-points, with a search for the band edges over many further k-points): 19 s on 16 vCPUs (Intel Xeon)."]}}